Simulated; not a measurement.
{"material": "amorphous In₀.₉Hf₀.₁O₁.₅₅ on 4H-SiC", "family": "amorphous insulators on GaN and silicon carbide", "design": {"channel": "4H-SiC", "host": "In", "guest": "Hf", "share": 0.1, "nitrogen": 0}, "what": "one periodic stack of amorphous In₀.₉Hf₀.₁O₁.₅₅ and 4H-SiC(0001), with two interfaces", "formula": "Hf4In38C120H24O77Si120", "method": "Quenched from the melt with the learned potential PET-MAD, and partly relaxed in r²SCAN with the channel's inner planes held. The barriers use this stack's line-up, HSE06 edges for the channel, and dielectric-dependent PBE0 edges for the vibrating glass. The channel is two mirrored halves, whose backs are capped with hydrogen and face each other across a gap.", "check_against_measurements": {"summary": "Barriers for holes were compared with 18 photoemission values from three groups, mostly of simple oxides on GaN. A change of insulator within one group's values was 0.63 eV off, against 1.03 eV for predicting no change, but among the metal oxides alone it was hardly better than predicting no change. Barriers for electrons failed the same check (1.6 eV off, no better than no change), and oxynitrides, the interface's own dipole and the other properties are unchecked.", "properties": {"barrier for holes": {"bar": "missed, with an error in a change of 0.63 eV, where 0.5 was allowed and predicting no change gives 1.03", "least_change_taken_as_resolved": "0.65 eV"}}, "failed": {"barrier for electrons": "an error in a change of 1.63 eV, against a bar of 0.50 and 1.60 for predicting no change"}}, "known_limit": "Against 12 measured cases on GaN and SiC, ten of this method's conduction edges were within about 0.8 eV, as often high as low. MgO's was about 3 eV too low, and that of an oxide of Al and Ti 1.5 eV too high. So a change in the barrier for electrons between insulators was no better than predicting none.", "caveats": ["By our own rule, a cell is partly crystallised if its cations' strongest Bragg peak is over half a perfect crystal's. Glassy ones have 0.15 to 0.4 of it, and some lie between.", "The hybrid's gaps of these glasses can miss those of real films by about 2 eV either way. Silica's is 9.9 eV against a measured 8.9 (Afanas'ev and Stesmans, 2000), and MgO's barriers on GaN are 2.3 eV for holes and 0.1 for electrons, against a measured 1.2 and 2.8 (Supardan and colleagues, 2019)."], "quench_ps": 13.8, "partly_crystallised": false, "strongest_bragg_peak_of_the_cations": 0.268, "barriers_ev": {"electrons": -2.707, "holes": 2.59}, "r2scan_gap_at_one_k_point_ev": 0.399, "largest_force_left_ev_angstrom": 0.033, "structure_from_learned_potential": {"lattice_angstrom": [[9.228, 5.328, 0.0], [-9.228, 5.328, 0.0], [0.0, 0.0, 46.157]], "sites_fractional": [["Si", 0.0005, 0.5016, 0.5968], ["Si", 0.1665, 0.8341, 0.5949], ["Si", 0.0016, 0.0015, 0.5925], ["Si", 0.1635, 0.3332, 0.594], ["Si", 0.3355, 0.6672, 0.5936], ["Si", 0.3355, 0.1672, 0.5946], ["Si", 0.5007, 0.5015, 0.5943], ["Si", 0.6714, 0.8362, 0.5931], ["Si", 0.5009, 0.9992, 0.5953], ["Si", 0.6668, 0.3367, 0.5929], ["Si", 0.8352, 0.669, 0.5936], ["Si", 0.8316, 0.1682, 0.5924], ["C", 0.167, 0.6671, 0.5812], ["C", 0.3341, 0.9994, 0.5811], ["C", 0.1687, 0.168, 0.5801], ["C", 0.3331, 0.4999, 0.5804], ["C", 0.5022, 0.8344, 0.5803], ["C", 0.4995, 0.3346, 0.5799], ["C", 0.6679, 0.6676, 0.5799], ["C", 0.8359, 0.0028, 0.5792], ["C", 0.6641, 0.1672, 0.5799], ["C", 0.8363, 0.5024, 0.5805], ["C", 0.0018, 0.8347, 0.5799], ["C", 0.999, 0.3365, 0.5804], ["Si", 0.1662, 0.6664, 0.54], ["Si", 0.3335, 0.9998, 0.5399], ["Si", 0.1673, 0.1671, 0.5394], ["Si", 0.3333, 0.4999, 0.5396], ["Si", 0.5002, 0.8336, 0.5395], ["Si", 0.4996, 0.3335, 0.5394], ["Si", 0.6667, 0.6665, 0.5393], ["Si", 0.8338, 0.0004, 0.5389], ["Si", 0.6656, 0.1665, 0.5393], ["Si", 0.8343, 0.5004, 0.5397], ["Si", 0.0005, 0.8334, 0.5393], ["Si", 0.9999, 0.3346, 0.5396], ["C", 0.1667, 0.5, 0.5256], ["C", 0.3333, 0.8333, 0.5256], ["C", 0.1667, 1.0, 0.5256], ["C", 0.3333, 0.3333, 0.5256], ["C", 0.5, 0.6667, 0.5256], ["C", 0.5, 0.1667, 0.5256], ["C", 0.6667, 0.5, 0.5256], ["C", 0.8333, 0.8333, 0.5256], ["C", 0.6667, 1.0, 0.5256], ["C", 0.8333, 0.3333, 0.5256], ["C", 0.0, 0.6667, 0.5256], ["C", 0.0, 0.1667, 0.5256], ["Si", 0.1667, 0.5, 0.4846], ["Si", 0.3333, 0.8333, 0.4846], ["Si", 0.1667, 1.0, 0.4846], ["Si", 0.3333, 0.3333, 0.4846], ["Si", 0.5, 0.6667, 0.4846], ["Si", 0.5, 0.1667, 0.4846], ["Si", 0.6667, 0.5, 0.4846], ["Si", 0.8333, 0.8333, 0.4846], ["Si", 0.6667, 1.0, 0.4846], ["Si", 0.8333, 0.3333, 0.4846], ["Si", 0.0, 0.6667, 0.4846], ["Si", 0.0, 0.1667, 0.4846], ["C", 0.1667, 0.6667, 0.471], ["C", 0.3333, 0.0, 0.471], ["C", 0.1667, 0.1667, 0.471], ["C", 0.3333, 0.5, 0.471], ["C", 0.5, 0.8333, 0.471], ["C", 0.5, 0.3333, 0.471], ["C", 0.6667, 0.6667, 0.471], ["C", 0.8333, 0.0, 0.471], ["C", 0.6667, 0.1667, 0.471], ["C", 0.8333, 0.5, 0.471], ["C", 0.0, 0.8333, 0.471], ["C", 0.0, 0.3333, 0.471], ["Si", 0.1667, 0.6667, 0.4301], ["Si", 0.3333, 0.0, 0.4301], ["Si", 0.1667, 0.1667, 0.4301], ["Si", 0.3333, 0.5, 0.4301], ["Si", 0.5, 0.8333, 0.4301], ["Si", 0.5, 0.3333, 0.4301], ["Si", 0.6667, 0.6667, 0.4301], ["Si", 0.8333, 0.0, 0.4301], ["Si", 0.6667, 0.1667, 0.4301], ["Si", 0.8333, 0.5, 0.4301], ["Si", 0.0, 0.8333, 0.4301], ["Si", 0.0, 0.3333, 0.4301], ["C", 1.0, 0.5, 0.4165], ["C", 0.1667, 0.8333, 0.4165], ["C", 0.0, 0.0, 0.4165], ["C", 0.1667, 0.3333, 0.4165], ["C", 0.3333, 0.6667, 0.4165], ["C", 0.3333, 0.1667, 0.4165], ["C", 0.5, 0.5, 0.4165], ["C", 0.6667, 0.8333, 0.4165], ["C", 0.5, 1.0, 0.4165], ["C", 0.6667, 0.3333, 0.4165], ["C", 0.8333, 0.6667, 0.4165], ["C", 0.8333, 0.1667, 0.4165], ["Si", 1.0, 0.5, 0.3755], ["Si", 0.1667, 0.8333, 0.3755], ["Si", 0.0, 0.0, 0.3755], ["Si", 0.1667, 0.3333, 0.3755], ["Si", 0.3333, 0.6667, 0.3755], ["Si", 0.3333, 0.1667, 0.3755], ["Si", 0.5, 0.5, 0.3755], ["Si", 0.6667, 0.8333, 0.3755], ["Si", 0.5, 1.0, 0.3755], ["Si", 0.6667, 0.3333, 0.3755], ["Si", 0.8333, 0.6667, 0.3755], ["Si", 0.8333, 0.1667, 0.3755], ["C", 0.1667, 0.6667, 0.3619], ["C", 0.3333, 0.0, 0.3619], ["C", 0.1667, 0.1667, 0.3619], ["C", 0.3333, 0.5, 0.3619], ["C", 0.5, 0.8333, 0.3619], ["C", 0.5, 0.3333, 0.3619], ["C", 0.6667, 0.6667, 0.3619], ["C", 0.8333, 0.0, 0.3619], ["C", 0.6667, 0.1667, 0.3619], ["C", 0.8333, 0.5, 0.3619], ["C", 0.0, 0.8333, 0.3619], ["C", 0.0, 0.3333, 0.3619], ["H", 0.1667, 0.6667, 0.3387], ["H", 0.3333, 0.0, 0.3387], ["H", 0.1667, 0.1667, 0.3387], ["H", 0.3333, 0.5, 0.3387], ["H", 0.5, 0.8333, 0.3387], ["H", 0.5, 0.3333, 0.3387], ["H", 0.6667, 0.6667, 0.3387], ["H", 0.8333, 0.0, 0.3387], ["H", 0.6667, 0.1667, 0.3387], ["H", 0.8333, 0.5, 0.3387], ["H", 0.0, 0.8333, 0.3387], ["H", 0.0, 0.3333, 0.3387], ["Si", 0.005, 0.5065, 0.9991], ["Si", 0.168, 0.8367, 0.9995], ["Si", 0.9998, 0.0007, 0.0005], ["Si", 0.1671, 0.334, 0.9983], ["Si", 0.3361, 0.6644, 0.0012], ["Si", 0.3342, 0.1675, 0.0008], ["Si", 0.5011, 0.498, 0.9993], ["Si", 0.6687, 0.8333, 0.9994], ["Si", 0.4996, 0.9974, 0.9993], ["Si", 0.6683, 0.3356, 0.9985], ["Si", 0.8404, 0.6705, 0.0], ["Si", 0.8338, 0.1716, 0.9994], ["C", 0.1707, 0.6706, 0.0136], ["C", 0.3353, 0.0002, 0.0135], ["C", 0.1667, 0.1678, 0.0133], ["C", 0.3341, 0.4976, 0.0137], ["C", 0.5028, 0.8335, 0.0133], ["C", 0.5018, 0.3334, 0.0137], ["C", 0.6697, 0.6677, 0.0128], ["C", 0.8328, 0.0016, 0.0131], ["C", 0.665, 0.1668, 0.0129], ["C", 0.8357, 0.5011, 0.0129], ["C", 0.0028, 0.8362, 0.0143], ["C", 0.002, 0.3372, 0.0128], ["Si", 0.1671, 0.6673, 0.0544], ["Si", 0.3338, 0.9999, 0.0544], ["Si", 0.1667, 0.1672, 0.0542], ["Si", 0.3331, 0.4989, 0.0543], ["Si", 0.5008, 0.8337, 0.0544], ["Si", 0.5005, 0.3335, 0.0543], ["Si", 0.6672, 0.6669, 0.054], ["Si", 0.833, 0.0001, 0.0542], ["Si", 0.666, 0.1668, 0.0539], ["Si", 0.8336, 0.4998, 0.054], ["Si", 0.0005, 0.8338, 0.0547], ["Si", 0.0005, 0.3343, 0.0539], ["C", 0.1667, 0.5, 0.0681], ["C", 0.3333, 0.8333, 0.0681], ["C", 0.1667, 1.0, 0.0681], ["C", 0.3333, 0.3333, 0.0681], ["C", 0.5, 0.6667, 0.0681], ["C", 0.5, 0.1667, 0.0681], ["C", 0.6667, 0.5, 0.0681], ["C", 0.8333, 0.8333, 0.0681], ["C", 0.6667, 1.0, 0.0681], ["C", 0.8333, 0.3333, 0.0681], ["C", 0.0, 0.6667, 0.0681], ["C", 0.0, 0.1667, 0.0681], ["Si", 0.1667, 0.5, 0.1091], ["Si", 0.3333, 0.8333, 0.1091], ["Si", 0.1667, 1.0, 0.1091], ["Si", 0.3333, 0.3333, 0.1091], ["Si", 0.5, 0.6667, 0.1091], ["Si", 0.5, 0.1667, 0.1091], ["Si", 0.6667, 0.5, 0.1091], ["Si", 0.8333, 0.8333, 0.1091], ["Si", 0.6667, 1.0, 0.1091], ["Si", 0.8333, 0.3333, 0.1091], ["Si", 0.0, 0.6667, 0.1091], ["Si", 0.0, 0.1667, 0.1091], ["C", 0.1667, 0.6667, 0.1228], ["C", 0.3333, 0.0, 0.1228], ["C", 0.1667, 0.1667, 0.1228], ["C", 0.3333, 0.5, 0.1228], ["C", 0.5, 0.8333, 0.1228], ["C", 0.5, 0.3333, 0.1228], ["C", 0.6667, 0.6667, 0.1228], ["C", 0.8333, 0.0, 0.1228], ["C", 0.6667, 0.1667, 0.1228], ["C", 0.8333, 0.5, 0.1228], ["C", 0.0, 0.8333, 0.1228], ["C", 0.0, 0.3333, 0.1228], ["Si", 0.1667, 0.6667, 0.1637], ["Si", 0.3333, 0.0, 0.1637], ["Si", 0.1667, 0.1667, 0.1637], ["Si", 0.3333, 0.5, 0.1637], ["Si", 0.5, 0.8333, 0.1637], ["Si", 0.5, 0.3333, 0.1637], ["Si", 0.6667, 0.6667, 0.1637], ["Si", 0.8333, 0.0, 0.1637], ["Si", 0.6667, 0.1667, 0.1637], ["Si", 0.8333, 0.5, 0.1637], ["Si", 0.0, 0.8333, 0.1637], ["Si", 0.0, 0.3333, 0.1637], ["C", 1.0, 0.5, 0.1772], ["C", 0.1667, 0.8333, 0.1772], ["C", 0.0, 0.0, 0.1772], ["C", 0.1667, 0.3333, 0.1772], ["C", 0.3333, 0.6667, 0.1772], ["C", 0.3333, 0.1667, 0.1772], ["C", 0.5, 0.5, 0.1772], ["C", 0.6667, 0.8333, 0.1772], ["C", 0.5, 1.0, 0.1772], ["C", 0.6667, 0.3333, 0.1772], ["C", 0.8333, 0.6667, 0.1772], ["C", 0.8333, 0.1667, 0.1772], ["Si", 1.0, 0.5, 0.2182], ["Si", 0.1667, 0.8333, 0.2182], ["Si", 0.0, 0.0, 0.2182], ["Si", 0.1667, 0.3333, 0.2182], ["Si", 0.3333, 0.6667, 0.2182], ["Si", 0.3333, 0.1667, 0.2182], ["Si", 0.5, 0.5, 0.2182], ["Si", 0.6667, 0.8333, 0.2182], ["Si", 0.5, 1.0, 0.2182], ["Si", 0.6667, 0.3333, 0.2182], ["Si", 0.8333, 0.6667, 0.2182], ["Si", 0.8333, 0.1667, 0.2182], ["C", 0.1667, 0.6667, 0.2319], ["C", 0.3333, 0.0, 0.2319], ["C", 0.1667, 0.1667, 0.2319], ["C", 0.3333, 0.5, 0.2319], ["C", 0.5, 0.8333, 0.2319], ["C", 0.5, 0.3333, 0.2319], ["C", 0.6667, 0.6667, 0.2319], ["C", 0.8333, 0.0, 0.2319], ["C", 0.6667, 0.1667, 0.2319], ["C", 0.8333, 0.5, 0.2319], ["C", 0.0, 0.8333, 0.2319], ["C", 0.0, 0.3333, 0.2319], ["H", 0.1667, 0.6667, 0.255], ["H", 0.3333, 0.0, 0.255], ["H", 0.1667, 0.1667, 0.255], ["H", 0.3333, 0.5, 0.255], ["H", 0.5, 0.8333, 0.255], ["H", 0.5, 0.3333, 0.255], ["H", 0.6667, 0.6667, 0.255], ["H", 0.8333, 0.0, 0.255], ["H", 0.6667, 0.1667, 0.255], ["H", 0.8333, 0.5, 0.255], ["H", 0.0, 0.8333, 0.255], ["H", 0.0, 0.3333, 0.255], ["O", 0.432, 0.7672, 0.8068], ["O", 0.8246, 0.6873, 0.6854], ["O", 0.8675, 0.5151, 0.8555], ["In", 0.2657, 0.5414, 0.7966], ["Hf", 0.4456, 0.1953, 0.8706], ["In", 0.4999, 0.8458, 0.7628], ["O", 0.2289, 0.3567, 0.7473], ["O", 0.7698, 0.9352, 0.8638], ["In", 0.6994, 0.7269, 0.7138], ["O", 0.0064, 0.5089, 0.6327], ["O", 0.515, 0.2774, 0.7664], ["O", 0.6093, 0.0745, 0.758], ["In", 0.3126, 0.8521, 0.8308], ["In", 0.9719, 0.8604, 0.7946], ["O", 0.1723, 0.583, 0.8359], ["O", 0.3464, 0.6599, 0.9659], ["O", 0.5051, 0.9962, 0.6308], ["In", 0.6168, 0.1798, 0.7998], ["O", 0.7097, 0.9081, 0.6847], ["O", 0.3335, 0.162, 0.9655], ["O", 0.0423, 0.0266, 0.8364], ["O", 0.1443, 0.0665, 0.777], ["O", 0.6819, 0.8626, 0.7423], ["O", 0.4486, 0.9953, 0.864], ["In", 0.1797, 0.6695, 0.6567], ["O", 0.9419, 0.1672, 0.7364], ["O", 0.8223, 0.6392, 0.9119], ["Hf", 0.0314, 0.7037, 0.9327], ["In", 0.9794, 0.5672, 0.8156], ["In", 0.5749, 0.2685, 0.7225], ["O", 0.6672, 0.3451, 0.6282], ["O", 0.0019, 0.0001, 0.6283], ["O", 0.6398, 0.9708, 0.9127], ["In", 0.8329, 0.0284, 0.9391], ["O", 0.1652, 0.3332, 0.963], ["O", 0.8292, 0.1782, 0.9644], ["In", 0.9976, 0.8385, 0.6598], ["In", 0.8944, 0.4094, 0.6925], ["In", 0.5107, 0.1677, 0.9403], ["O", 0.3907, 0.0362, 0.8048], ["O", 0.6679, 0.3368, 0.963], ["O", 0.9913, 0.0001, 0.965], ["In", 0.6322, 0.8104, 0.8276], ["In", 0.1047, 0.6831, 0.7356], ["Hf", 0.6726, 0.0702, 0.8737], ["O", 0.5848, 0.2828, 0.8358], ["O", 0.6291, 0.5229, 0.7369], ["O", 0.8168, 0.3777, 0.7352], ["O", 0.8567, 0.68, 0.9647], ["O", 0.9932, 0.5074, 0.9089], ["O", 0.1057, 0.7926, 0.8158], ["O", 0.8071, 0.9101, 0.8002], ["O", 0.5187, 0.5991, 0.6867], ["In", 0.5242, 0.758, 0.6582], ["In", 0.2173, 0.2126, 0.8148], ["O", 0.3117, 0.8595, 0.7445], ["O", 0.5584, 0.6141, 0.8474], ["In", 0.7315, 0.0552, 0.7198], ["O", 0.9565, 0.7282, 0.7545], ["O", 0.3257, 0.1185, 0.7204], ["O", 0.5667, 0.4157, 0.8846], ["O", 0.8397, 0.6742, 0.629], ["In", 0.6501, 0.1778, 0.6543], ["In", 0.4166, 0.4913, 0.8813], ["O", 0.1489, 0.3262, 0.6288], ["In", 0.8937, 0.1069, 0.8266], ["In", 0.1341, 0.1667, 0.7227], ["In", 0.8703, 0.0483, 0.6565], ["In", 0.2229, 0.2244, 0.6546], ["O", 0.0603, 0.2862, 0.805], ["O", 0.7985, 0.619, 0.8039], ["O", 0.2518, 0.3328, 0.6915], ["O", 0.8318, 0.2012, 0.6818], ["O", 0.5095, 0.6609, 0.9137], ["In", 0.6652, 0.5255, 0.6568], ["In", 0.6671, 0.6379, 0.9391], ["In", 0.3135, 0.532, 0.7102], ["O", 0.0483, 0.0474, 0.6818], ["O", 0.3385, 0.1639, 0.6299], ["O", 0.6884, 0.8481, 0.6282], ["In", 0.7836, 0.5156, 0.764], ["O", 0.4909, 0.9822, 0.9628], ["O", 0.2134, 0.4381, 0.8955], ["O", 0.0739, 0.8781, 0.9072], ["O", 0.1576, 0.8426, 0.9643], ["O", 0.2564, 0.7301, 0.9199], ["O", 0.8786, 0.2344, 0.8638], ["O", 0.667, 0.8312, 0.9624], ["O", 0.353, 0.136, 0.9102], ["In", 0.9687, 0.3232, 0.7651], ["O", 0.0021, 0.0953, 0.9102], ["O", 0.5047, 0.4943, 0.9644], ["O", 0.3412, 0.6726, 0.6292], ["O", 0.1562, 0.8279, 0.6306], ["O", 0.6815, 0.3703, 0.6831], ["In", 0.4404, 0.436, 0.7611], ["O", 0.5573, 0.088, 0.6971], ["In", 0.7763, 0.4393, 0.8969], ["In", 0.9696, 0.9469, 0.8779], ["In", 0.3229, 0.0498, 0.7643], ["O", 0.6361, 0.2164, 0.898], ["O", 0.3632, 0.7503, 0.6862], ["In", 0.164, 0.0744, 0.9347], ["In", 0.3436, 0.9375, 0.6999], ["O", 0.1303, 0.796, 0.6892], ["O", 0.0229, 0.5336, 0.9638], ["O", 0.1072, 0.5371, 0.7034], ["O", 0.0984, 0.5515, 0.773], ["O", 0.3137, 0.2632, 0.8562], ["O", 0.3761, 0.4279, 0.8034], ["Hf", 0.4563, 0.8008, 0.9331], ["In", 0.0531, 0.4422, 0.8704], ["O", 0.3983, 0.624, 0.7531], ["In", 0.1645, 0.4919, 0.9369], ["In", 0.67, 0.5037, 0.8395], ["O", 0.8273, 0.3671, 0.7929], ["O", 0.8172, 0.1628, 0.6274], ["O", 0.5034, 0.5081, 0.6295], ["O", 0.6675, 0.0433, 0.8269]]}, "structure_after_r2scan": {"lattice_angstrom": [[9.228, 5.328, 0.0], [-9.228, 5.328, 0.0], [0.0, 0.0, 46.157]], "sites_fractional": [["Si", 0.9978, 0.4982, 0.5961], ["Si", 0.1651, 0.8328, 0.5947], ["Si", 0.0005, 0.0007, 0.5924], ["Si", 0.1644, 0.3342, 0.5937], ["Si", 0.3347, 0.6661, 0.5924], ["Si", 0.3343, 0.1666, 0.5947], ["Si", 0.5007, 0.5022, 0.594], ["Si", 0.668, 0.834, 0.5926], ["Si", 0.4976, 0.9971, 0.5947], ["Si", 0.6656, 0.3338, 0.5925], ["Si", 0.8336, 0.6677, 0.5932], ["Si", 0.8307, 0.1662, 0.5928], ["C", 0.1653, 0.6656, 0.5812], ["C", 0.332, 0.9987, 0.581], ["C", 0.1676, 0.1675, 0.5803], ["C", 0.3335, 0.4995, 0.58], ["C", 0.5006, 0.8335, 0.5798], ["C", 0.499, 0.3343, 0.5804], ["C", 0.6671, 0.667, 0.5797], ["C", 0.8341, 0.0009, 0.5796], ["C", 0.6635, 0.1654, 0.58], ["C", 0.8341, 0.5007, 0.5805], ["C", 0.0005, 0.8338, 0.5802], ["C", 0.9976, 0.3341, 0.5804], ["Si", 0.1659, 0.6661, 0.5397], ["Si", 0.333, 0.9996, 0.5397], ["Si", 0.1671, 0.1669, 0.5394], ["Si", 0.3336, 0.4996, 0.5392], ["Si", 0.5001, 0.8335, 0.5391], ["Si", 0.4994, 0.3335, 0.5394], ["Si", 0.6665, 0.6664, 0.5391], ["Si", 0.8336, 0.0002, 0.5389], ["Si", 0.6657, 0.1662, 0.5392], ["Si", 0.8339, 0.5, 0.5394], ["Si", 0.0003, 0.8334, 0.5392], ["Si", 0.9995, 0.3339, 0.5395], ["C", 0.1667, 0.5, 0.5256], ["C", 0.3333, 0.8333, 0.5256], ["C", 0.1667, 1.0, 0.5256], ["C", 0.3333, 0.3333, 0.5256], ["C", 0.5, 0.6667, 0.5256], ["C", 0.5, 0.1667, 0.5256], ["C", 0.6667, 0.5, 0.5256], ["C", 0.8333, 0.8333, 0.5256], ["C", 0.6667, 1.0, 0.5256], ["C", 0.8333, 0.3333, 0.5256], ["C", 0.0, 0.6667, 0.5256], ["C", 0.0, 0.1667, 0.5256], ["Si", 0.1667, 0.5, 0.4846], ["Si", 0.3333, 0.8333, 0.4846], ["Si", 0.1667, 1.0, 0.4846], ["Si", 0.3333, 0.3333, 0.4846], ["Si", 0.5, 0.6667, 0.4846], ["Si", 0.5, 0.1667, 0.4846], ["Si", 0.6667, 0.5, 0.4846], ["Si", 0.8333, 0.8333, 0.4846], ["Si", 0.6667, 1.0, 0.4846], ["Si", 0.8333, 0.3333, 0.4846], ["Si", 0.0, 0.6667, 0.4846], ["Si", 0.0, 0.1667, 0.4846], ["C", 0.1667, 0.6667, 0.471], ["C", 0.3333, 0.0, 0.471], ["C", 0.1667, 0.1667, 0.471], ["C", 0.3333, 0.5, 0.471], ["C", 0.5, 0.8333, 0.471], ["C", 0.5, 0.3333, 0.471], ["C", 0.6667, 0.6667, 0.471], ["C", 0.8333, 0.0, 0.471], ["C", 0.6667, 0.1667, 0.471], ["C", 0.8333, 0.5, 0.471], ["C", 0.0, 0.8333, 0.471], ["C", 0.0, 0.3333, 0.471], ["Si", 0.1667, 0.6667, 0.4301], ["Si", 0.3333, 0.0, 0.4301], ["Si", 0.1667, 0.1667, 0.4301], ["Si", 0.3333, 0.5, 0.4301], ["Si", 0.5, 0.8333, 0.4301], ["Si", 0.5, 0.3333, 0.4301], ["Si", 0.6667, 0.6667, 0.4301], ["Si", 0.8333, 0.0, 0.4301], ["Si", 0.6667, 0.1667, 0.4301], ["Si", 0.8333, 0.5, 0.4301], ["Si", 0.0, 0.8333, 0.4301], ["Si", 0.0, 0.3333, 0.4301], ["C", 1.0, 0.5, 0.4165], ["C", 0.1667, 0.8333, 0.4165], ["C", 0.0, 0.0, 0.4165], ["C", 0.1667, 0.3333, 0.4165], ["C", 0.3333, 0.6667, 0.4165], ["C", 0.3333, 0.1667, 0.4165], ["C", 0.5, 0.5, 0.4165], ["C", 0.6667, 0.8333, 0.4165], ["C", 0.5, 1.0, 0.4165], ["C", 0.6667, 0.3333, 0.4165], ["C", 0.8333, 0.6667, 0.4165], ["C", 0.8333, 0.1667, 0.4165], ["Si", 1.0, 0.5, 0.3755], ["Si", 0.1667, 0.8333, 0.3755], ["Si", 0.0, 0.0, 0.3755], ["Si", 0.1667, 0.3333, 0.3755], ["Si", 0.3333, 0.6667, 0.3755], ["Si", 0.3333, 0.1667, 0.3755], ["Si", 0.5, 0.5, 0.3755], ["Si", 0.6667, 0.8333, 0.3755], ["Si", 0.5, 1.0, 0.3755], ["Si", 0.6667, 0.3333, 0.3755], ["Si", 0.8333, 0.6667, 0.3755], ["Si", 0.8333, 0.1667, 0.3755], ["C", 0.1667, 0.6667, 0.3619], ["C", 0.3333, 0.0, 0.3619], ["C", 0.1667, 0.1667, 0.3619], ["C", 0.3333, 0.5, 0.3619], ["C", 0.5, 0.8333, 0.3619], ["C", 0.5, 0.3333, 0.3619], ["C", 0.6667, 0.6667, 0.3619], ["C", 0.8333, 0.0, 0.3619], ["C", 0.6667, 0.1667, 0.3619], ["C", 0.8333, 0.5, 0.3619], ["C", 0.0, 0.8333, 0.3619], ["C", 0.0, 0.3333, 0.3619], ["H", 0.1667, 0.6667, 0.3387], ["H", 0.3333, 0.0, 0.3387], ["H", 0.1667, 0.1667, 0.3387], ["H", 0.3333, 0.5, 0.3387], ["H", 0.5, 0.8333, 0.3387], ["H", 0.5, 0.3333, 0.3387], ["H", 0.6667, 0.6667, 0.3387], ["H", 0.8333, 0.0, 0.3387], ["H", 0.6667, 0.1667, 0.3387], ["H", 0.8333, 0.5, 0.3387], ["H", 0.0, 0.8333, 0.3387], ["H", 0.0, 0.3333, 0.3387], ["Si", 0.0029, 0.5038, 0.9998], ["Si", 0.1657, 0.8348, 0.9995], ["Si", 0.9981, 0.999, 0.001], ["Si", 0.1652, 0.3319, 0.999], ["Si", 0.3345, 0.6626, 0.002], ["Si", 0.3323, 0.1661, 0.0009], ["Si", 0.4982, 0.4955, 0.9998], ["Si", 0.6671, 0.8316, 0.0], ["Si", 0.4977, 0.9948, 1.0], ["Si", 0.6663, 0.3336, 0.9987], ["Si", 0.8389, 0.6685, 0.0007], ["Si", 0.8323, 0.1699, 0.9994], ["C", 0.1691, 0.6692, 0.0136], ["C", 0.3334, 0.9986, 0.0133], ["C", 0.1654, 0.166, 0.0135], ["C", 0.3324, 0.496, 0.0141], ["C", 0.5013, 0.8318, 0.0137], ["C", 0.5002, 0.3316, 0.0137], ["C", 0.668, 0.6656, 0.0129], ["C", 0.8315, 0.0006, 0.0132], ["C", 0.6637, 0.1652, 0.0128], ["C", 0.8338, 0.4991, 0.013], ["C", 0.0014, 0.8346, 0.0144], ["C", 0.0, 0.3352, 0.013], ["Si", 0.1669, 0.6672, 0.0545], ["Si", 0.3333, 0.9995, 0.0544], ["Si", 0.1665, 0.1669, 0.0544], ["Si", 0.3328, 0.4985, 0.0546], ["Si", 0.5006, 0.8334, 0.0547], ["Si", 0.5001, 0.3329, 0.0544], ["Si", 0.6669, 0.6665, 0.0543], ["Si", 0.8327, 0.0, 0.0544], ["Si", 0.6658, 0.1665, 0.0541], ["Si", 0.8331, 0.4993, 0.0542], ["Si", 0.0005, 0.8336, 0.0548], ["Si", 0.0001, 0.3339, 0.0541], ["C", 0.1667, 0.5, 0.0681], ["C", 0.3333, 0.8333, 0.0681], ["C", 0.1667, 1.0, 0.0681], ["C", 0.3333, 0.3333, 0.0681], ["C", 0.5, 0.6667, 0.0681], ["C", 0.5, 0.1667, 0.0681], ["C", 0.6667, 0.5, 0.0681], ["C", 0.8333, 0.8333, 0.0681], ["C", 0.6667, 1.0, 0.0681], ["C", 0.8333, 0.3333, 0.0681], ["C", 0.0, 0.6667, 0.0681], ["C", 0.0, 0.1667, 0.0681], ["Si", 0.1667, 0.5, 0.1091], ["Si", 0.3333, 0.8333, 0.1091], ["Si", 0.1667, 1.0, 0.1091], ["Si", 0.3333, 0.3333, 0.1091], ["Si", 0.5, 0.6667, 0.1091], ["Si", 0.5, 0.1667, 0.1091], ["Si", 0.6667, 0.5, 0.1091], ["Si", 0.8333, 0.8333, 0.1091], ["Si", 0.6667, 1.0, 0.1091], ["Si", 0.8333, 0.3333, 0.1091], ["Si", 0.0, 0.6667, 0.1091], ["Si", 0.0, 0.1667, 0.1091], ["C", 0.1667, 0.6667, 0.1228], ["C", 0.3333, 0.0, 0.1228], ["C", 0.1667, 0.1667, 0.1228], ["C", 0.3333, 0.5, 0.1228], ["C", 0.5, 0.8333, 0.1228], ["C", 0.5, 0.3333, 0.1228], ["C", 0.6667, 0.6667, 0.1228], ["C", 0.8333, 0.0, 0.1228], ["C", 0.6667, 0.1667, 0.1228], ["C", 0.8333, 0.5, 0.1228], ["C", 0.0, 0.8333, 0.1228], ["C", 0.0, 0.3333, 0.1228], ["Si", 0.1667, 0.6667, 0.1637], ["Si", 0.3333, 0.0, 0.1637], ["Si", 0.1667, 0.1667, 0.1637], ["Si", 0.3333, 0.5, 0.1637], ["Si", 0.5, 0.8333, 0.1637], ["Si", 0.5, 0.3333, 0.1637], ["Si", 0.6667, 0.6667, 0.1637], ["Si", 0.8333, 0.0, 0.1637], ["Si", 0.6667, 0.1667, 0.1637], ["Si", 0.8333, 0.5, 0.1637], ["Si", 0.0, 0.8333, 0.1637], ["Si", 0.0, 0.3333, 0.1637], ["C", 1.0, 0.5, 0.1772], ["C", 0.1667, 0.8333, 0.1772], ["C", 0.0, 0.0, 0.1772], ["C", 0.1667, 0.3333, 0.1772], ["C", 0.3333, 0.6667, 0.1772], ["C", 0.3333, 0.1667, 0.1772], ["C", 0.5, 0.5, 0.1772], ["C", 0.6667, 0.8333, 0.1772], ["C", 0.5, 1.0, 0.1772], ["C", 0.6667, 0.3333, 0.1772], ["C", 0.8333, 0.6667, 0.1772], ["C", 0.8333, 0.1667, 0.1772], ["Si", 1.0, 0.5, 0.2182], ["Si", 0.1667, 0.8333, 0.2182], ["Si", 0.0, 0.0, 0.2182], ["Si", 0.1667, 0.3333, 0.2182], ["Si", 0.3333, 0.6667, 0.2182], ["Si", 0.3333, 0.1667, 0.2182], ["Si", 0.5, 0.5, 0.2182], ["Si", 0.6667, 0.8333, 0.2182], ["Si", 0.5, 1.0, 0.2182], ["Si", 0.6667, 0.3333, 0.2182], ["Si", 0.8333, 0.6667, 0.2182], ["Si", 0.8333, 0.1667, 0.2182], ["C", 0.1667, 0.6667, 0.2319], ["C", 0.3333, 0.0, 0.2319], ["C", 0.1667, 0.1667, 0.2319], ["C", 0.3333, 0.5, 0.2319], ["C", 0.5, 0.8333, 0.2319], ["C", 0.5, 0.3333, 0.2319], ["C", 0.6667, 0.6667, 0.2319], ["C", 0.8333, 0.0, 0.2319], ["C", 0.6667, 0.1667, 0.2319], ["C", 0.8333, 0.5, 0.2319], ["C", 0.0, 0.8333, 0.2319], ["C", 0.0, 0.3333, 0.2319], ["H", 0.1667, 0.6667, 0.255], ["H", 0.3333, 0.0, 0.255], ["H", 0.1667, 0.1667, 0.255], ["H", 0.3333, 0.5, 0.255], ["H", 0.5, 0.8333, 0.255], ["H", 0.5, 0.3333, 0.255], ["H", 0.6667, 0.6667, 0.255], ["H", 0.8333, 0.0, 0.255], ["H", 0.6667, 0.1667, 0.255], ["H", 0.8333, 0.5, 0.255], ["H", 0.0, 0.8333, 0.255], ["H", 0.0, 0.3333, 0.255], ["O", 0.4121, 0.7345, 0.8086], ["O", 0.813, 0.6562, 0.6855], ["O", 0.8381, 0.487, 0.8557], ["In", 0.247, 0.506, 0.7987], ["Hf", 0.4254, 0.1618, 0.8711], ["In", 0.4835, 0.8111, 0.7642], ["O", 0.2251, 0.3188, 0.7459], ["O", 0.7515, 0.9076, 0.865], ["In", 0.6841, 0.6919, 0.7136], ["O", 0.9974, 0.5007, 0.6324], ["O", 0.4985, 0.2421, 0.7663], ["O", 0.598, 0.0385, 0.759], ["In", 0.2936, 0.8227, 0.8313], ["In", 0.9493, 0.8244, 0.7957], ["O", 0.1502, 0.5438, 0.8375], ["O", 0.3451, 0.657, 0.9667], ["O", 0.4949, 0.9895, 0.6302], ["In", 0.5965, 0.1466, 0.7996], ["O", 0.6896, 0.867, 0.6849], ["O", 0.3307, 0.1592, 0.9654], ["O", 0.0129, 0.986, 0.8355], ["O", 0.1242, 0.026, 0.7776], ["O", 0.6599, 0.8232, 0.7423], ["O", 0.4349, 0.9659, 0.8643], ["In", 0.1763, 0.657, 0.654], ["O", 0.9238, 0.1334, 0.7379], ["O", 0.8088, 0.6203, 0.9127], ["Hf", 0.0194, 0.686, 0.9338], ["In", 0.9585, 0.5314, 0.8177], ["In", 0.5606, 0.2398, 0.7219], ["O", 0.6654, 0.3354, 0.6281], ["O", 0.0015, 0.0003, 0.6287], ["O", 0.6365, 0.9612, 0.9135], ["In", 0.8322, 0.0243, 0.94], ["O", 0.1613, 0.3287, 0.9637], ["O", 0.827, 0.1757, 0.9643], ["In", 0.9892, 0.8158, 0.6604], ["In", 0.8876, 0.3767, 0.6934], ["In", 0.5073, 0.1614, 0.9416], ["O", 0.3723, 0.9953, 0.803], ["O", 0.6654, 0.335, 0.9629], ["O", 0.9875, 0.9948, 0.9655], ["In", 0.614, 0.7842, 0.8291], ["In", 0.0921, 0.6547, 0.7375], ["Hf", 0.6621, 0.0501, 0.8741], ["O", 0.5605, 0.2487, 0.8352], ["O", 0.6159, 0.4901, 0.7377], ["O", 0.7991, 0.3436, 0.7357], ["O", 0.8557, 0.6763, 0.9651], ["O", 0.9817, 0.4876, 0.9091], ["O", 0.0837, 0.7568, 0.8178], ["O", 0.7824, 0.8743, 0.8], ["O", 0.4969, 0.5554, 0.689], ["In", 0.5094, 0.7051, 0.6569], ["In", 0.1957, 0.1713, 0.814], ["O", 0.3001, 0.8292, 0.7443], ["O", 0.5368, 0.586, 0.848], ["In", 0.7142, 0.0178, 0.7199], ["O", 0.9418, 0.6974, 0.7556], ["O", 0.3128, 0.0882, 0.7192], ["O", 0.5417, 0.3852, 0.8844], ["O", 0.8351, 0.6699, 0.6289], ["In", 0.6422, 0.1603, 0.6538], ["In", 0.4183, 0.4877, 0.8856], ["O", 0.1578, 0.3352, 0.6284], ["In", 0.8754, 0.0758, 0.8257], ["In", 0.1128, 0.1355, 0.7209], ["In", 0.842, 0.0125, 0.6554], ["In", 0.1913, 0.196, 0.6523], ["O", 0.0445, 0.2527, 0.804], ["O", 0.7765, 0.5854, 0.804], ["O", 0.198, 0.3001, 0.6892], ["O", 0.8167, 0.1664, 0.683], ["O", 0.5088, 0.6577, 0.9152], ["In", 0.6666, 0.5012, 0.655], ["In", 0.6658, 0.6362, 0.9414], ["In", 0.2946, 0.4975, 0.7107], ["O", 0.0228, 0.008, 0.6827], ["O", 0.3374, 0.1663, 0.6302], ["O", 0.6763, 0.8396, 0.6282], ["In", 0.7698, 0.4837, 0.7645], ["O", 0.4875, 0.9754, 0.9634], ["O", 0.2107, 0.4208, 0.8975], ["O", 0.0614, 0.8565, 0.9071], ["O", 0.1523, 0.8383, 0.9637], ["O", 0.2495, 0.7153, 0.9205], ["O", 0.8704, 0.2076, 0.8634], ["O", 0.6641, 0.8278, 0.963], ["O", 0.3443, 0.1055, 0.9113], ["In", 0.9477, 0.2936, 0.7651], ["O", 0.9968, 0.0769, 0.9103], ["O", 0.4987, 0.4892, 0.9648], ["O", 0.34, 0.6672, 0.628], ["O", 0.1536, 0.8227, 0.6309], ["O", 0.6761, 0.3433, 0.6832], ["In", 0.4295, 0.4075, 0.7624], ["O", 0.5453, 0.0584, 0.6975], ["In", 0.7622, 0.4217, 0.8978], ["In", 0.9556, 0.9253, 0.8785], ["In", 0.3049, 0.0189, 0.763], ["O", 0.6287, 0.1987, 0.8976], ["O", 0.3473, 0.7109, 0.6855], ["In", 0.156, 0.0468, 0.9358], ["In", 0.3336, 0.9032, 0.6994], ["O", 0.1186, 0.7637, 0.6892], ["O", 0.0188, 0.5287, 0.9643], ["O", 0.089, 0.4992, 0.7098], ["O", 0.0799, 0.5195, 0.7754], ["O", 0.2765, 0.1949, 0.8554], ["O", 0.3572, 0.39, 0.8045], ["Hf", 0.4512, 0.7966, 0.9343], ["In", 0.0429, 0.4098, 0.8731], ["O", 0.375, 0.5873, 0.7557], ["In", 0.1636, 0.4871, 0.9384], ["In", 0.6413, 0.4687, 0.839], ["O", 0.8083, 0.3344, 0.7937], ["O", 0.8156, 0.156, 0.6281], ["O", 0.5099, 0.5165, 0.6299], ["O", 0.6531, 0.0177, 0.8273]]}, "definitions": "The barrier for holes is the channel's valence edge less the insulator's, and that for electrons is the insulator's conduction edge less the channel's. By our own rule, the glass's valence edge passes over one filled level for every 20 anions, which in oxides usually puts it 0.2 to 0.7 eV under the highest, and with nitrogen can put it further. Its conduction edge passes over up to as many empty levels that are spread over fewer than ten atoms.", "run_times": ["r²SCAN and HSE06 on the channel's crystal (8 atoms): 8 s on 16 vCPUs (Intel Xeon).", "melt, quench and vibrations of the glass with PET-MAD, 6 runs (115 atoms): 1,716 to 1,802 s each on 4 vCPUs (AMD EPYC).", "r²SCAN relaxation of the glass in the DFT code, 6 runs (115 atoms): 236 to 539 s each on 16 vCPUs (AMD EPYC, Intel Xeon).", "levels of the glass in the DFT code, once with HSE06 and twice with dielectric-dependent PBE0, 6 runs (115 atoms): 492 to 1,246 s each on 16 vCPUs (AMD EPYC, Intel Xeon).", "melt and quench of the insulator on the channel with PET-MAD, 10 runs (287 atoms): 749 to 1,466 s each on 16 vCPUs (AMD EPYC, Intel Xeon).", "r²SCAN relaxation of the stack in the DFT code, 10 runs (383 atoms): 252 to 558 s each on 16 vCPUs (AMD EPYC, Intel Xeon)."]}